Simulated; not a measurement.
{"formula": "HfSnAs2", "space_group": "P-6m2", "property": "orbital make-up of the electronic states", "method": {"name": "r²SCAN, with Löwdin's projections of the states", "program": "our DFT code", "known_error": "In our tests on 61 crystals, our DFT code and VASP agreed within 0.05 eV on a centre and 1 point on a share nine times in ten, but another choice of orbitals often changes a share by 10 to 60% of itself, and typically moves a centre by 0.1 eV, or by 0.3 for an early metal's d and 0.7 for a metal's p."}, "notes": ["Our DFT code projects the states on free atoms' orbitals, made orthogonal by Löwdin's method, and our own script averages over energy, so counts and shares are approximate.", "A shell's centre is the mean energy of the middle 80% of its filled states, over all its element's atoms, and its marks are the means around their 10% and 90% points. Its count includes its share of the bonds, so a formally empty shell has one too.", "Energies are from the Fermi level, and states are counted down to −17 eV. A shell may have gaps between its marks, so its centre is a mean and needn't be a level. Weight in a distant band can pull a mark far out, and the centre too.", "Densities of states are of both spins, and are converged to about 5%, except beside narrow peaks and in dips. Those at the Fermi level are averaged over about 0.1 eV, so beside a steep edge they take in its tail.", "The rest of the states lies in shells that aren't named, such as most elements' outer s, or in no orbital, as between the atoms. Most metals' empty p shells aren't projected on, so their neighbours' counts and shares take in part of that weight.", "These states are calculated without spin–orbit coupling, which would split Hf 5d and Sn 5p.", "The remaining notes are on the crystal's structure and ground state.", "r²SCAN puts grey tin, the reference for Sn, about 0.1 eV per atom too far below white tin, the metal (against the real difference in Mehl et al., arXiv:2010.07168). So a metal's formation energy can be about 0.1 eV too high for each Sn atom, as our fit to measured intermetallics also finds, with a wide scatter. That changes its energy above the hull only where elemental Sn is a competing phase."], "structure": {"cell": {"a": 3.877, "c": 14.197}, "sites": [["Hf", "2g", 0, 0, 0.3827], ["Sn", "2h", "1/3", "2/3", 0.1244], ["As", "1a", 0, 0, 0], ["As", "1d", "1/3", "2/3", 0.5], ["As", "2i", "2/3", "1/3", 0.2788]], "relaxed_in": "r²SCAN", "starting_structure": "a calculated one from the Open Quantum Materials Database"}, "values": {"filled_shells": {"Hf 5d": {"electrons_per_atom": 2.8, "centre_eV": null, "lower_mark_eV": null, "upper_mark_eV": -0.9}, "Sn 5s": {"electrons_per_atom": 1.8, "centre_eV": -6.12, "lower_mark_eV": -10.2, "upper_mark_eV": -1.1}, "Sn 5p": {"electrons_per_atom": 1.9, "centre_eV": null, "lower_mark_eV": null, "upper_mark_eV": -1.1}, "As 4s": {"electrons_per_atom": 1.6, "centre_eV": -11.12, "lower_mark_eV": -12.4, "upper_mark_eV": -7.0}, "As 4p": {"electrons_per_atom": 3.8, "centre_eV": -3.11, "lower_mark_eV": -6.0, "upper_mark_eV": -1.2}}, "states_at_the_fermi_level_per_eV_per_atom": 0.17, "mean_states_per_eV_per_atom_in_ranges_from_the_fermi_level": {"−1.5 to 0 eV": 0.38, "−0.3 to 0 eV": 0.18, "0 to 0.3 eV": 0.17, "0 to 1.5 eV": 0.39}, "shares_at_the_fermi_level_percent": {"Hf 5d": 43, "As 4p": 33, "Sn 5p": 10, "Sn 5s": 7, "As 4s": 3, "the rest": 5}, "states_at_the_fermi_level_per_eV_per_atom_of_its_element": {"Hf 5d": 0.29, "Sn 5s": 0.045, "Sn 5p": 0.063, "As 4s": 0.01, "As 4p": 0.11}}, "ground_state": {"method": "r²SCAN", "program": "our DFT code", "energy_above_hull_meV_per_atom": 88, "magnetic_order": "none"}, "notes_on_the_results": {"notes": ["Part of Hf 5d lies far down, among the s bands, which pull its lower mark down to −9.2 eV, and can pull its centre too, which comes out at −3.21 eV, so neither is given as a value.", "Part of Sn 5p lies far down, among the s bands, which pull its lower mark down to −11.5 eV, and can pull its centre too, which comes out at −4.37 eV, so neither is given as a value.", "Within 1.5 eV of the Fermi level the density of states, per eV and atom and averaged over about 0.1 eV, is highest (0.74) at −0.85 eV. Within 1.5 eV of the Fermi level it is lowest (0.15) at −0.45 eV."]}, "run_times": {"this_property": ["Our DFT code, r²SCAN single point with density of states (8 atoms, 363 k-points, 2,000-point k-mesh for the density of states): 25 s on 16 vCPUs (AMD EPYC)."]}}